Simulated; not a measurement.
{"formula": "PuAl2Si2", "space_group": "Imma", "property": "optical response and colour of a metal", "method": {"name": "r²SCAN", "program": "dft", "known_error": "In our tests on 21 metals, its reflectance near 633 nm missed the measured one by 4 percentage points in the median, but by 19 to 28 in copper, TiN and AuAl₂, and in an earlier test by 38 in VN."}, "notes": ["The spectrum is that of independent particles, without local fields or spin–orbit coupling. The free electrons' damping isn't calculated, but taken as 0.1 eV. The transitions between bands are smeared by 0.1 eV, and their lifetimes, which would smooth peaks and dips, are left out.", "A reflectance is a flat surface's at normal incidence, and the colour is that of its mirror reflection in daylight. They and ε are means over polarisations. The film is free-standing and has that mean ε, and the sunlight is AM1.5G. The sphere is far smaller than the wavelength, and a value for a range is a mean over photon energy.", "These are the figures of the magnetic order that is given, and can change much with that order. The plasma energy and colour can be far off if the moments are false. Correlation, which makes the electrons of a narrow f band heavier, is left out, so the real plasma energies are probably lower. r²SCAN misplaces the f levels of Pu, so the transitions from or to them are unreliable.", "The lowest plasmon is taken as the first energy at which ε₁ rises through zero with an ε₂ under 2, or under 5 if that zero is sharp. The strongest peak of energy loss can lie far higher. Over 8 eV ε₁ often grazes zero, so the plasmon can be many eV wide, and another zero could have counted. Its energy hasn't been tested against measurement.", "The remaining notes are on the crystal's structure and ground state.", "A partly filled 5f shell has several states in r²SCAN, and a calculation can end in one that is up to 0.1 eV per atom above the lowest, with another gap and another ranking of the magnetic orders. In our tests, r²SCAN's volumes for metals with moments on plutonium ran from 6% too small to 10% too large.", "The ground state's moments on plutonium are the spins alone, without the orbital moments that spin–orbit coupling brings. The real moments on plutonium, and their order, may be quite different, and in many such metals they vanish.", "DFT can miss strong correlation in the 5f bands of plutonium, so the real states at the Fermi level may be quite different.", "r²SCAN can give a metal moments that are too large, or that the real one lacks, and can choose the wrong order."], "caution": "The crystal's structure or ground state is in some doubt; see the notes after the results.", "values": {"unscreened_plasma_energy_of_free_electrons_eV": 1.71, "least_unscreened_plasma_energy_over_polarisations_eV": 0.72, "polarisation_of_plasmon_and_onset": "along a", "lowest_plasmon_eV": 16.76, "interband_onset_eV": null, "reflectance_percent": {"450 nm": 57, "550 nm": 60, "633 nm": 62, "650 nm": 63}, "permittivity_at_633_nm": {"ε1": -0.65, "ε2": 35}, "interband_ε2": {"0.5 eV": 41, "0.75 eV": 52, "1 eV": 48, "1.25 eV": 54, "1.5 eV": 47, "2 eV": 34, "3 eV": 22, "5 eV": 11}, "plasmonic_quality_−ε1/ε2_at_633_nm": 0.02, "colour_CIELAB": {"L*": 82, "a*": 0, "b*": 2, "C*": 2}, "sunlight_absorbed_by_an_opaque_piece_percent": 38, "daylight_through_a_10_nm_film_percent": 14, "width_of_hyperbolic_range_eV": 0.0, "absorption_of_a_small_sphere_in_water_um2_per_um3": {"400 to 700 nm": 9.6, "700 to 1350 nm": 2.6}, "mean_interband_ε2_from_800_to_2500_nm": 50}, "structure": {"cell": {"a": 4.198, "b": 6.036, "c": 13.36}, "sites": [["Pu", "4e", 0, 0.25, 0.3734], ["Al", "4a", 0, 0, 0], ["Al", "4e", 0, 0.25, 0.6012], ["Si", "8h", 0, 0.0494, 0.8026]], "relaxed_in": "r²SCAN", "starting_structure": "a guess, made by putting other elements into another crystal's structure, and relaxing or resizing it with learned potentials"}, "ground_state": {"method": "r²SCAN", "program": "dft", "energy_above_hull_meV_per_atom": 0, "magnetic_order": "antiferromagnetic"}, "notes_on_the_results": {"notes": ["The free electrons' plasma energy is 1.71 eV (2.4 along a, 1.6 along b and 0.7 along c). The plasmon is given for light polarised along a, where the crystal conducts best. That polarisation's ε₁ first rises through zero at 0.39 eV, but with an ε₂ of 78 that is too damped to count as a plasmon. The lowest zero that is sharp, or has little loss, is the plasmon at 16.76 eV.", "Up to 8 eV, the mean ε₂ of the transitions between bands has a local peak of 54 at 1.3 eV. For light polarised along a, the ε₂ of the transitions between bands is already over 1 at 0.3 eV, the lowest energy that is looked at, so no onset is given. A clear window, in which it stays under 1 just above the plasmon, is looked for only where the plasmon lies under 5 eV.", "At 633 nm, by axis, ε is −3.8 + 34i along a, 8.2 + 28i along b and −6.3 + 43i along c. Depending on the polarisation, it reflects 64% along a, 55% along b and 68% along c, a contrast of 12 points by the unrounded values.", "The absorption of a small sphere of it in water has no strong, clear peak between 0.5 and 5 eV, but rises to 44 μm² per μm³ by 5 eV. The sphere's plasmon needs ε₁ near −3.5 and a small ε₂.", "From 1.65 eV to 3.52 eV, ε₁ is negative for one polarisation and positive for another, and that is the widest of several such stretches. But to count as hyperbolic it has to be larger in size than ε₂ in both, and no such range is 0.05 eV wide. Within that stretch it comes nearest at 2.36 eV, where ε is −1.8 + 29i along a, 6.7 + 25i along b and −9.1 + 29i along c.", "The remaining notes are on the crystal's structure and ground state.", "Spin–orbit coupling takes the ground state's density of states at the Fermi level from 0.37 to 0.55 per eV per atom. So large a change may come from a sharp peak, and is then unreliable."]}, "run_times": {"this_property": ["r²SCAN single point with independent-particle optics (10 atoms, 540 k-points, 75 empty bands, k·p interpolation between the k-points, spin-polarised): 20 min on 16 vCPUs (Intel Xeon)."]}}